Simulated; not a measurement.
{"step": "H in the N vacancy → the vacancy + H on a nearby anion, in a cell of charge +2", "site": "a vacancy of N", "place": "4.1 Å into the GaN from interface 1, the Ga face, (0001), of GaN under HfO₂", "stack": "HfO₂ on GaN(0001)", "series": ["the step H in the N vacancy → the vacancy + H on a nearby anion, in a cell of charge +2, at the N vacancy of GaN in a stack of HfO₂ on GaN(0001), by its depth at interface 1, the Ga face, (0001), of GaN under HfO₂"], "model": "The clean cell has 263 atoms and is 11.5 × 11.5 Å in the plane. It repeats 13 Å of GaN and 10 Å of amorphous HfO₂, with no vacuum. The cell is a periodic stack of 13 Å of GaN(0001), at its own r²SCAN lattice in the plane, and 10 Å of amorphous HfO₂, of about 9.7 g/cm³. The channel's two faces have 14 Ga–O, 12 N–Hf, 3 N–H and 1 Ga–H bonds. The film has just enough oxygen to close every shell. The learned potentials NEP89 and PET-MAD melted the film and cooled it over about 110 ps, with restraints that kept the faces' chosen bonds, the layers and a small dipole, and kept it from crystallising. It was chosen from several such quenches for a clean gap and a weak field in the channel, in r²SCAN. r²SCAN made and undid 12 defects in it, to let it settle, and relaxed its atoms and its period. A real interface has many local structures, and this is only one model.", "method": "Plane-wave PAW DFT in our DFT code, with waves that fade out about a cutoff of 510 eV and end at 561, the one k-point (¼, ¼, ¼) and 0.01 eV of Gaussian smearing. A model of springs sketched routes for this step, with its possible partners and the sides from which they meet. A learned potential followed those, and proposed 4 routes. The meta-GGA r²SCAN took a single point at each one's top, and relaxed the ends of each, with all atoms free in a fixed lattice. It ran a climbing-image nudged elastic band of five inner images on 3 of them, and the one with about the lowest top is given, with a preference for the named bonds and for low ends. The screened hybrid HSE06 then relaxed that route's ends and band again. The values in the double range-separated hybrid HISS are single points on HSE06's structures. A charge's periodic images are removed by this study's own solution of Komsa and Pasquarello's model for layered dielectrics. A band edge is the bulk's in the same functional, lined up by the potential in its layer. Every functional's start, top and end were solved with a search for lower electronic states. This is one step at one site of one model, and another mechanism can be lower. The energies have no vibrations, tunnelling or temperature.", "known_errors": "Against 10 measured activation energies of H₂'s reaction with dangling bonds and of the H's loss, with zero-point terms, HSE06 was 0.35 eV off on average (16% of their size). That missed our marks, but beat predicting no change between like cases. The others' mean misses were: HISS 0.36 eV (17%), r²SCAN 0.39 eV (18%). At the Si and Ge of a channel, its barriers counted from H₂ in the gas were on average 0.33 eV too low (21%), and its energies to free an H atom 0.48 eV too high (18%). Some of the measured barriers count from H₂ dissolved in the oxide, which could move that first error by 0.1 eV (6%) either way. Those are all in Si, SiGe, SiC or SiO₂, and no other material's, passivant's or step's energy was checked. In 162 cases drawn at random, a wider search from another seed found a top over 0.1 eV lower in r²SCAN for 11, by up to 1.05 eV (65% of its barrier). In 124 cases, VASP's r²SCAN barrier on the same structures differed by 0.01 eV on average (0.9%).", "notes": ["The two paths differ in whether N44–Ga89 changes, so some of the functionals' spread may come from that."], "conventions": "The reaction energy is the end's less the start's. Each is this route's own local minimum, with the reactants or the products side by side, and their lowest form can lie well under it. Atoms keep their numbers in the clean stack, but for added ones and the site's own H, which follow those, and z runs across the layers. Each near atom is given in one periodic image, so a bond may cross the cell's edge. An IAO charge is an atom's charge in our DFT code's intrinsic atomic orbitals. This thin cell's gap is wider than the bulk's, so it can hold a carrier on atoms that it would leave in a thick layer.", "bonds_in_HSE06": {"broken": ["Ga89–N104", "Ga109–H264"], "formed": ["N44–Ga89", "N104–H264"]}, "barrier_eV": {"HSE06": 2.35, "HISS": 2.64, "r²SCAN": 2.29}, "reverse_barrier_eV": {"HSE06": 1.3, "HISS": 1.43, "r²SCAN": 1.19}, "reaction_energy_eV": {"HSE06": 1.05, "HISS": 1.2, "r²SCAN": 1.1}, "agreement_of_the_functionals": {"spread_of_the_barrier": "0.35 eV, or 15% of HSE06's barrier", "all_give_the_reaction_energy_one_sign": true}, "paths": {"HSE06": {"distance_along_it_angstrom": [0.0, 0.57, 1.22, 1.87, 2.57, 3.27, 4.01], "uncorrected_energy_eV": [0.0, 0.11, 0.9, 2.34, 1.41, 1.25, 1.08], "lengths_angstrom": {"N44–Ga89": [3.22, 3.22, 3.22, 3.16, 3.06, 2.68, 2.32], "Ga89–N104": [1.98, 1.97, 1.98, 2.01, 2.1, 2.64, 3.0], "N104–H264": [3.25, 2.81, 2.23, 1.48, 1.03, 1.02, 1.01], "Ga109–H264": [1.93, 1.9, 2.02, 2.33, 2.72, 3.24, 3.82], "Ga119–H264": [2.32, 1.97, 1.8, 1.75, 2.07, 2.25, 2.4]}}, "r²SCAN": {"distance_along_it_angstrom": [0.0, 0.61, 1.31, 1.9, 2.51, 3.29, 3.98], "uncorrected_energy_eV": [0.0, 0.11, 1.06, 2.28, 1.47, 1.27, 1.13], "lengths_angstrom": {"Ga89–N104": [1.98, 1.97, 1.99, 2.01, 2.1, 2.67, 2.98], "N104–H264": [3.28, 2.8, 2.15, 1.48, 1.04, 1.02, 1.01], "Ga109–H264": [1.91, 1.88, 2.05, 2.33, 2.71, 3.28, 3.82], "Ga119–H264": [2.36, 1.97, 1.76, 1.73, 2.01, 2.25, 2.4]}}}, "hydrogen's_vibrations_in_r²SCAN": {"moving_atoms_with_all_others_held": ["H264"], "harmonic_modes_per_cm": {"start": [657, 733, 834], "top": ["1394i", 792, 1425], "end": [666, 676, 3451]}, "zero_point_energy_to_add_eV": {"barrier": {"H": 0.0, "D": 0.0}, "reverse_barrier": {"H": -0.16, "D": -0.113}, "reaction_energy": {"H": 0.159, "D": 0.113}}}, "rates": {"about": "Estimates as (kT/h) exp(−barrier/kT), with any zero-point term above, and with no entropy or tunnelling. They are for atoms that already lie as at that end, so the supply of a reactant isn't in them. A barrier under 0.15 eV has none, nor has a path with no top between its ends, or an end that is held or that lies over a dip. The isotope ratio is from the harmonic partition functions of the modes above. An error of 0.1 eV is a factor of 18 at 125 °C, and of 6 at 400 °C.", "forward at 125 °C": {"log10_per_second": {"HSE06": -16.8, "HISS": -20.5, "r²SCAN": -16.1}, "spread_in_decades": 4.4, "rate_over_that_with_D_for_every_moving_H": 1.2}, "forward at 400 °C": {"log10_per_second": {"HSE06": -4.4, "HISS": -6.6, "r²SCAN": -4.0}, "spread_in_decades": 2.6, "rate_over_that_with_D_for_every_moving_H": 1.3}, "reverse at 125 °C": {"log10_per_second": {"HSE06": -1.5, "HISS": -3.2, "r²SCAN": -0.1}, "spread_in_decades": 3.1, "rate_over_that_with_D_for_every_moving_H": 4.3}, "reverse at 400 °C": {"log10_per_second": {"HSE06": 4.6, "HISS": 3.6, "r²SCAN": 5.4}, "spread_in_decades": 1.8, "rate_over_that_with_D_for_every_moving_H": 2.5}}, "electrons_in_HSE06": {"gap of GaN, eV": 3.21, "start": {"iao_charges": {"H264": -0.17, "Ga109": 0.8, "Ga110": 0.83, "Ga119": 0.85, "Ga79": 0.86, "N104": -0.84}, "localised orbitals over the valence edge of GaN": [{"eV": 3.38, "spin": "both", "filling": 0.0, "largest_shares": {"H264": 0.13, "Ga110": 0.1, "Ga119": 0.06, "Ga109": 0.04}}]}, "top": {"iao_charges": {"H264": 0.16, "Ga109": 0.68, "Ga110": 0.81, "Ga119": 0.72, "Ga79": 0.76, "N104": -0.82}, "localised orbitals over the valence edge of GaN": [{"eV": -0.38, "spin": "both", "filling": 1.0, "largest_shares": {"H264": 0.11, "N104": 0.1, "N9": 0.07, "Ga109": 0.06}}, {"eV": 2.55, "spin": "both", "filling": 0.0, "largest_shares": {"Ga110": 0.21, "H264": 0.16, "N104": 0.1, "Ga109": 0.05}}]}, "end": {"iao_charges": {"H264": 0.25, "Ga109": 0.68, "Ga110": 0.71, "Ga119": 0.7, "Ga79": 0.74, "N104": -0.78}, "localised orbitals over the valence edge of GaN": [{"eV": -0.37, "spin": "both", "filling": 1.0, "largest_shares": {"Ga109": 0.1, "Ga119": 0.1, "Ga110": 0.09, "Ga79": 0.07}}, {"eV": 3.31, "spin": "both", "filling": 0.0, "largest_shares": {"Ga79": 0.19, "Ga119": 0.16, "N65": 0.05, "Ga109": 0.05}}]}}, "ends_in_HSE06": {"start": [{"atom": "H264", "bonds_angstrom": {"Ga109": 1.933}}, {"atom": "Ga109", "bonds_angstrom": {"N97": 1.899, "N93": 1.905, "N124": 1.923, "H264": 1.933}, "bond_angles_degrees": [102.0, 105.1, 108.4, 112.3, 113.5, 114.5]}, {"atom": "Ga110", "bonds_angstrom": {"N125": 1.881, "N91": 1.885, "N98": 1.889}, "bond_angles_degrees": [112.8, 114.1, 116.3]}, {"atom": "Ga119", "bonds_angstrom": {"N105": 1.879, "N134": 1.883, "N104": 1.885}, "bond_angles_degrees": [115.5, 117.1, 117.1]}, {"atom": "Ga79", "bonds_angstrom": {"N64": 1.871, "N65": 1.871, "N74": 1.871}, "bond_angles_degrees": [117.5, 117.6, 117.8]}, {"atom": "N104", "bonds_angstrom": {"Ga119": 1.885, "Ga118": 1.946, "Ga89": 1.977, "Ga116": 1.984}, "bond_angles_degrees": [101.3, 107.8, 109.3, 110.5, 112.5, 114.9]}], "end": [{"atom": "H264", "bonds_angstrom": {"N104": 1.006}}, {"atom": "Ga109", "bonds_angstrom": {"N97": 1.929, "N93": 1.937, "N124": 1.955}, "bond_angles_degrees": [109.6, 110.0, 111.0]}, {"atom": "Ga110", "bonds_angstrom": {"N125": 1.909, "N91": 1.916, "N98": 1.923}, "bond_angles_degrees": [109.6, 110.3, 112.3]}, {"atom": "Ga119", "bonds_angstrom": {"N134": 1.912, "N105": 1.916, "N104": 1.939}, "bond_angles_degrees": [103.9, 110.6, 114.2]}, {"atom": "Ga79", "bonds_angstrom": {"N64": 1.907, "N65": 1.908, "N74": 1.916}, "bond_angles_degrees": [109.9, 111.9, 112.1]}, {"atom": "N104", "bonds_angstrom": {"H264": 1.006, "Ga119": 1.939, "Ga118": 1.948, "Ga116": 1.973}, "bond_angles_degrees": [101.3, 104.5, 106.6, 113.2, 114.2, 115.4]}]}, "near_atoms_in_HSE06_angstrom": {"start": {"H264": [0.99, 1.36, 0.31], "N104": [-1.34, -0.91, 0.17], "Ga119": [-1.17, 0.79, 0.95], "Ga109": [2.28, 0.02, 0.86], "Ga118": [-0.03, -2.18, 0.86], "N93": [1.73, -1.66, 0.17], "Ga89": [-1.34, -0.92, -1.81], "Ga79": [0.87, 1.37, -2.15], "N74": [-0.91, 0.87, -2.44], "N105": [-2.22, 2.15, 0.18], "N134": [-0.93, 0.86, 2.82], "N73": [-0.03, -2.19, -2.43], "N124": [2.16, 0.1, 2.77], "Ga116": [-3.15, -1.45, 0.78], "N133": [-0.02, -2.16, 2.85], "Ga139": [0.83, 1.43, 3.33], "Ga110": [1.36, 3.34, 0.82], "Ga149": [-1.42, -0.93, 3.53], "N97": [3.94, 0.62, 0.15], "N103": [-0.45, -3.96, 0.2], "N71": [-3.1, -1.42, -2.42], "N125": [1.3, 3.18, 2.69], "N131": [-3.14, -1.43, 2.73], "Ga120": [-1.77, 3.92, 0.86], "Ga117": [-4.03, 1.65, 0.84], "Ga150": [-2.26, 2.16, 3.57], "N98": [3.08, 3.66, 0.13], "N44": [-1.34, -0.91, -5.02]}, "top, those over 0.1 Å from the start": {"H264": [0.0, 0.0, 0.0], "N104": [-1.21, -0.85, 0.14], "Ga119": [-1.07, 0.95, 0.99], "Ga109": [2.18, 0.04, 0.81], "Ga79": [0.85, 1.34, -1.97]}, "end, those over 0.1 Å from the start": {"H264": [-1.23, -0.9, -0.58], "N104": [-1.32, -0.9, 0.42], "Ga119": [-0.92, 0.93, 0.94], "Ga109": [2.18, 0.1, 0.82], "Ga89": [-1.35, -0.91, -2.57], "Ga79": [0.87, 1.37, -1.87], "Ga110": [1.32, 3.21, 0.78], "N44": [-1.35, -0.91, -4.9]}}, "other_routes_in_r²SCAN": ["Its top lies 0.01 eV under the given one's.", "Its top lies 0.03 eV over the given one's."], "run_times": ["r²SCAN relaxation in our DFT code (263 atoms): 176 s on 16 vCPUs (AMD EPYC).", "r²SCAN single point with a search for lower states in our DFT code, 4 runs (263 atoms): 182 to 397 s each on 32 vCPUs (AMD EPYC, Intel Xeon).", "sketches of the reaction's routes from a model of springs: 4 s on 2 vCPUs (Intel Xeon).", "searches for saddles and their ends with a learned potential, and not DFT (263 atoms): 80 s on one shared H100.", "r²SCAN single point in our DFT code, 4 runs (263 atoms): 64 to 135 s each on 16 vCPUs (AMD EPYC).", "r²SCAN relaxation of a reaction's end in our DFT code, 8 runs (263 atoms): 134 to 347 s each on 16 vCPUs (AMD EPYC, Intel Xeon, Intel Xeon Platinum 8488C).", "r²SCAN elastic band in our DFT code, 3 runs (263 atoms): 600 to 707 s each on 32 vCPUs (AMD EPYC, Intel Xeon).", "HSE06 relaxation in our DFT code (263 atoms): 33 s on one H200.", "HSE06 single point with a search for lower states in our DFT code, 4 runs (263 atoms): 1,140 to 1,883 s each on 32 vCPUs (AMD EPYC, Intel Xeon).", "HSE06 relaxation of a reaction's end in our DFT code, 2 runs (263 atoms): 380 to 406 s each on 32 vCPUs (AMD EPYC 9755, Intel Xeon).", "HSE06 elastic band in our DFT code (263 atoms): 132 s on one H100.", "HISS single point with a search for lower states in our DFT code, 4 runs (263 atoms): 1,368 to 2,462 s each on 32 vCPUs (AMD EPYC, Intel Xeon).", "r²SCAN displacements of hydrogen in our DFT code, 3 runs (263 atoms): 387 to 525 s each on 16 vCPUs (Intel Xeon, Intel Xeon 6975P-C)."]}